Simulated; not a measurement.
{"formula": "LuAgTe2", "space_group": "P-3m1", "property": "spin–orbit splittings at the band edges", "method": {"name": "r²SCAN with spin–orbit coupling", "program": "dft", "known_error": "In our tests on 11 semiconductors with no atom heavier than tellurium, r²SCAN's split-off energies were typically 5% under the measured ones (in Carrier and Wei, arXiv:cond-mat/0403409), while its gaps are usually too narrow, and its spin splittings have had only one test against measurement (Sakano et al., arXiv:1205.3005)."}, "notes": ["The bands, and so the gap, were made self-consistent with spin–orbit coupling, with no atom moved.", "The crystal has an inversion, which with time reversal keeps every level twofold, so no band's spins are split.", "The remaining notes are on the crystal's structure and ground state.", "r²SCAN+rVV10 puts Cu's and Ag's filled d levels too high, so such a compound's gap is typically 0.6 to 1.1 eV too narrow, and can close.", "With spin–orbit coupling a gap in r²SCAN+rVV10 is usually too narrow, so it needn't be nearer the real one than the gap without."], "structure": {"cell": {"a": 4.274, "c": 6.936}, "sites": [["Ag", "1a", 0, 0, 0], ["Lu", "1b", 0, 0, 0.5], ["Te", "2d", "1/3", "2/3", 0.2489]], "relaxed_in": "r²SCAN+rVV10", "starting_structure": "a calculated one from the Alexandria database"}, "values": {"r²SCAN_gap_without_the_coupling_eV": 0.9, "r²SCAN_gap_with_the_coupling_eV": 0.63, "valence_top_at": "A", "conduction_bottom_at": "L", "valence_spin_splitting_meV": 0, "valence_spin_splitting_coefficient_α_eV_Å": 0, "conduction_spin_splitting_meV": 0, "conduction_spin_splitting_coefficient_α_eV_Å": 0}, "ground_state": {"method": "r²SCAN+rVV10", "program": "dft", "energy_above_hull_meV_per_atom": 8, "magnetic_order": "none"}, "notes_on_the_results": {"notes": ["Without the coupling, neither edge is a threefold level that lies clear of the other bands, so no split-off energy is given."]}, "run_times": {"this_property": ["r²SCAN single point, 2 runs (4 atoms): 7 s (108 k-points) and 15 s (450 k-points) on 4 vCPUs (Intel Xeon).", "r²SCAN single point with band energies, 3 runs (4 atoms, 243 k-points): from 8 s (bands at 15 k-points) to 12 s (bands at 174 k-points) on 4 vCPUs (Intel Xeon), summing to 29 s.", "r²SCAN+SOC single point with band energies (4 atoms, 196 k-points, with a search for the band edges over many further k-points): 4 s on 16 vCPUs (AMD EPYC).", "Together these used 4.5 vCPU-minutes."]}}